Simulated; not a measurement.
{"subject": "A step of wet etching: the Si–O bond of Si(OH)₂–O in the ring Si(OH)₂O(SiH₂O)₃, attacked in water by HF with H₃O⁺, with 3 further water molecules", "context": "The cluster is a free molecule that stands for one site of SiO₂, with no lattice to hold it. The etchant is met in acidified HF. Clusters and etchants are crossed systematically, so this needn't be a workable etch, and one step's rate isn't a film's etch rate.", "cluster_smiles": "O[Si:1]1(O)O[SiH2]O[SiH2]O[SiH2][O:2]1", "etchant_smiles": "[FH:3].[OH3+]", "numbered_atoms": "1 is the centre, 2 leaves it, and 3 or an atom like it attacks. Protons on N, O, S and halogens are free to move, so the names are of the starting forms.", "total_charge": 1, "method": {"search": "A learned potential (OrbMol-v2), with a correction for the solvent that we fitted to DFT, searched at random for the complexes, intermediates and saddles, with protons passing directly or by way of the other molecules. It kept only paths on which the named etchant breaks the named bond, though a water may bind the centre too, and which leave the cluster's other bonds whole. So an attack by another of the molecules, on another bond or on a capping group may be faster. Most of that search ran on a quicker network that we taught to copy the potential, which then refined the lowest. All structures are closed shells, so no path by way of radicals, or of the solid's own electrons and holes, was searched.", "structures_and_vibrations": "B3LYP-D4 in PySCF, in a C-PCM continuum of water with SMD's radii (but at least 2 Å for metals), then converged the lowest candidates, followed each saddle downhill to both its ends by relaxations in short steps, and gave the vibrations, by differences of its forces. Its basis is def2-SVP on H to F, and def2-TZVP on heavier atoms without the main groups' f functions, with diffuse functions on N, chalcogens and halogens. Every structure, vibration and energy here is from DFT or beyond. ", "energies": "Final energies are single points by PySCF, in the def2-TZVPD basis with density fitting, in SMD's continuum of water at 25 °C, with SMD18's radii for Br and I and at least 2 Å for each metal. Elements past Kr have def2's scalar-relativistic core potentials, and there is no other relativity, no spin–orbit coupling and no counterpoise correction. The second continuum is C-PCM, with 1.2 times the van der Waals radii (1.32 Å for H, and at least 2.4 Å for metals) and no surface tensions. The values in a vacuum are on the same structures. There most ions with two or more negative charges don't bind their last electrons, which only the basis holds in. CCSD(T) is a composite estimate of its basis limit in a vacuum, with ωB97M-V's solvation energy added: Hartree–Fock in quadruple zeta, MP2's correlation extrapolated from triple and quadruple zeta (both by PySCF), and Psi4's DLPNO-CCSD(T) less its local MP2 in triple zeta, with its normal cut-offs, but for a tight one on pairs and looser ones on triples. The bases are jun-cc-pV(n+d)Z for H, B to F and Al to Cl, cc-pwCVnZ for the d block, and aug-cc-pwCVnZ less its highest diffuse shell for the heavier p block, with core potentials from Cu on. The d block's outer cores and the heavier p block's d shells are correlated, and other cores are frozen. On 14 small reactions of ours, the local approximation was 0.014 eV (0.6% of their mean size) from canonical CCSD(T) on average, and at most 0.04 eV (3%), and bound every complex a little too weakly.", "charges_and_bond_orders": "Charges, Wiberg's bond orders (both in intrinsic atomic orbitals) and frontier levels are ωB97M-V's in SMD. Atoms are numbered by their lines in that point's own structure, and angles are in degrees.", "free_energies": "A free energy adds to each method's energy the zero-point and thermal terms of a rigid rotor and harmonic oscillator, with Grimme's free-rotor entropy for soft modes, at 1 mol/L. Each state is the lowest arrangement that was found for it, with no symmetry number or entropy of conformers, so values are for one bond. Changes of conformer and of hydrogen bonds, the moves of protons away from an intermediate's centre or within the reactants' and products' complexes, and a metal's uptake of water are all taken to be fast.", "barriers_and_rates": "The barrier is the largest rise in free energy along the path, from the separate reactants, their complex, or any intermediate that is reached before that rise's top. B3LYP-D4, with estimated thermal terms, judges which minima off the path are so reached. But where such a minimum seemed deep enough to raise the barrier, and its way in lay within about 30 kJ/mol of that top, ωB97M-V at 25 °C settles it for all methods. Every method's barrier is along the path that is lowest by ωB97M-V, which needn't be its own lowest. Rates are Eyring's, with no tunnelling or recrossing. The continuum is that of pure water at 25 °C at every temperature, which is a rough stand-in for a hot or concentrated bath, and its own entropy is counted in the energy. Bringing molecules together costs a gas's entropy here, so a barrier from the separate reactants probably grows too fast with temperature, by roughly 15 kJ/mol in 100 K, and these rates give no reliable activation energy."}, "known_errors": "These calculations missed their check against measurements, in every method. On 31 measured rates of molecules in water, ωB97M-V's barriers are 13 kJ/mol (17%) off on average, which is over a hundredfold in rate. It orders 49 of 53 clearly different pairs of molecules' rates rightly, but its differences are about as far off as the measured ones are large. Against 19 etch rates of Si, Ge and their compounds, each taken as one site's barrier, it's 27 kJ/mol (30%) off, and orders only 16 of 21 clear pairs rightly, so it doesn't predict selectivities. Its 22 activation energies are 30 kJ/mol (51%) too low on average. No molecule tested an oxidation, fluoride's attack on Si, or any bond of Si or Ge but Si–O, and nothing tested HfO₂, ZrO₂, a low-k film or any III–V compound but AlN. For Si–O bonds, ωB97M-V's barriers are 13 kJ/mol (19%) too high on average for four methylsiloxanes with H₃O⁺ and OH⁻, but 30 (30%) too low against six etch rates of silica. In our own tests, three new searches in place of the one, with an earlier and less thorough way of following them up, moved 102 barriers by 4 kJ/mol (6%) on average, 13 of them by over 10, and by at most 26. Converging and vibrating the structures again in a triple-zeta basis on every atom moved 21 smaller cases' barriers by 1.2 kJ/mol (1.4%) on average, and by at most 4. The forces leave out the grid's response. Adding it, on a finer grid, moved 34 structures' free energies by 0.3 kJ/mol on average (0.4% of a typical barrier), and by at most 3.", "separate_reactants": {"about": "The zero of every level is the cluster alone at 1 mol/L, and the etchant together with its waters at 1 mol/L, each in the continuum. That leaves out the coming together of HF and H₃O⁺ from a dilute bath, whose free energy is +21 kJ/mol by ωB97M-V at 1 mol/L, from three waters round each.", "cluster": {"centre": "Si2", "centre's_charge": 1.97, "centre's_neighbours": [{"atoms": "Si2–O10", "group": "O(Si), which leaves", "length_ang": 1.622, "bond_order": 0.71, "charge": -1.02, "hydrogen_bonds_accepted": 0}, {"atoms": "Si2–O1", "group": "OH", "length_ang": 1.634, "bond_order": 0.75, "charge": -0.91, "hydrogen_bonds_accepted": 0, "angle_from_the_leaving_atom": 105}, {"atoms": "Si2–O3", "group": "OH", "length_ang": 1.631, "bond_order": 0.76, "charge": -0.91, "hydrogen_bonds_accepted": 0, "angle_from_the_leaving_atom": 111}, {"atoms": "Si2–O4", "group": "O(Si)", "length_ang": 1.618, "bond_order": 0.72, "charge": -1.02, "hydrogen_bonds_accepted": 0, "angle_from_the_leaving_atom": 111}], "highest_filled_eV": -10.744, "lowest_empty_eV": 0.69, "imaginary_modes_counted_as_real_per_cm": ["8i"]}, "etchant_with_its_waters": {"molecules": "HF + H₃O⁺ + 3 H₂O", "highest_filled_eV": -12.274, "imaginary_modes_counted_as_real_per_cm": ["30i"]}}, "mechanism": "associative: the centre takes a new group, and the bond breaks afterwards", "lowest_path_found": [{"point": "the reactants' complex", "molecules": "Si₄H₈O₆ + HF + H₃O⁺ + 3 H₂O", "free_energy_at_25_C_kJ_per_mol": {"ωB97M-V": 24.9, "PBE0-D3(BJ)": 20.1, "r²SCAN-D4": 20.3, "LC-ωPBE-D3(BJ)": 24.8, "ωB97M-V in C-PCM": 27.8}, "energy_without_thermal_terms_by_ωB97M-V_kJ_per_mol": -41.4, "centre": "Si2", "centre's_charge": 1.96, "centre's_neighbours": [{"atoms": "Si2–O10", "group": "O(Si), which leaves", "length_ang": 1.615, "bond_order": 0.74, "charge": -1.01, "hydrogen_bonds_accepted": 0}, {"atoms": "Si2–O1", "group": "OH", "length_ang": 1.616, "bond_order": 0.8, "charge": -0.92, "hydrogen_bonds_accepted": 0, "angle_from_the_leaving_atom": 109}, {"atoms": "Si2–O3", "group": "OH", "length_ang": 1.654, "bond_order": 0.69, "charge": -0.87, "hydrogen_bonds_accepted": 1, "angle_from_the_leaving_atom": 109}, {"atoms": "Si2–O4", "group": "O(Si)", "length_ang": 1.621, "bond_order": 0.72, "charge": -1.02, "hydrogen_bonds_accepted": 0, "angle_from_the_leaving_atom": 111}]}, {"point": "saddle 1", "what": "Between the two ends of its descents, Si2–F11 forms, H24 moves from F11 to O14, H29 moves from O13 to O3 and H30 moves from O14 to O12.", "unstable_mode_per_cm": "152i", "that_mode_mostly_changes": ["Si2–F11", "F11–H24"], "free_energy_at_25_C_kJ_per_mol": {"ωB97M-V": 59.2, "PBE0-D3(BJ)": 66.9, "r²SCAN-D4": 56.7, "LC-ωPBE-D3(BJ)": 64.7, "ωB97M-V in C-PCM": 76.8}, "energy_without_thermal_terms_by_ωB97M-V_kJ_per_mol": -17.4, "centre": "Si2", "centre's_charge": 1.92, "centre's_neighbours": [{"atoms": "Si2–O10", "group": "O(Si), which leaves", "length_ang": 1.636, "bond_order": 0.72, "charge": -1.01, "hydrogen_bonds_accepted": 0}, {"atoms": "Si2–O1", "group": "OH", "length_ang": 1.659, "bond_order": 0.71, "charge": -0.86, "hydrogen_bonds_accepted": 2, "angle_from_the_leaving_atom": 120}, {"atoms": "Si2–O3", "group": "OH", "length_ang": 1.708, "bond_order": 0.6, "charge": -0.84, "hydrogen_bonds_accepted": 1, "angle_from_the_leaving_atom": 99}, {"atoms": "Si2–O4", "group": "O(Si)", "length_ang": 1.637, "bond_order": 0.71, "charge": -1.01, "hydrogen_bonds_accepted": 0, "angle_from_the_leaving_atom": 116}, {"atoms": "Si2–F11", "group": "F", "length_ang": 2.106, "bond_order": 0.24, "charge": -0.6, "hydrogen_bonds_accepted": 1, "angle_from_the_leaving_atom": 83}], "other_changing_bonds": [{"atoms": "O3–H29", "length_ang": 1.456, "bond_order": 0.22}, {"atoms": "F11–H24", "length_ang": 1.374, "bond_order": 0.23}, {"atoms": "O12–H30", "length_ang": 1.501, "bond_order": 0.2}, {"atoms": "O13–H29", "length_ang": 1.051, "bond_order": 0.6}, {"atoms": "O14–H24", "length_ang": 1.055, "bond_order": 0.6}, {"atoms": "O14–H30", "length_ang": 1.041, "bond_order": 0.62}]}, {"point": "intermediate 1", "what": "an adduct", "molecules": "Si₄H₉O₆F + H₃O⁺ + 3 H₂O", "free_energy_at_25_C_kJ_per_mol": {"ωB97M-V": 25.9, "PBE0-D3(BJ)": 34.8, "r²SCAN-D4": 31.1, "LC-ωPBE-D3(BJ)": 31.4, "ωB97M-V in C-PCM": 32.1}, "energy_without_thermal_terms_by_ωB97M-V_kJ_per_mol": -60.1, "centre": "Si2", "centre's_charge": 1.92, "centre's_neighbours": [{"atoms": "Si2–O10", "group": "O(Si), which leaves", "length_ang": 1.669, "bond_order": 0.66, "charge": -1.0, "hydrogen_bonds_accepted": 1}, {"atoms": "Si2–O1", "group": "OH", "length_ang": 1.649, "bond_order": 0.76, "charge": -0.9, "hydrogen_bonds_accepted": 0, "angle_from_the_leaving_atom": 119}, {"atoms": "Si2–O3", "group": "OH₂", "length_ang": 1.896, "bond_order": 0.39, "charge": -0.68, "hydrogen_bonds_accepted": 0, "angle_from_the_leaving_atom": 90}, {"atoms": "Si2–O4", "group": "O(Si)", "length_ang": 1.65, "bond_order": 0.68, "charge": -1.01, "hydrogen_bonds_accepted": 0, "angle_from_the_leaving_atom": 117}, {"atoms": "Si2–F11", "group": "F", "length_ang": 1.712, "bond_order": 0.49, "charge": -0.61, "hydrogen_bonds_accepted": 0, "angle_from_the_leaving_atom": 92}]}, {"point": "saddle 2", "what": "Between the two ends of its descents, Si2–O10 breaks, H29 moves from O13 to O10 and H30 moves from O1 to O12.", "unstable_mode_per_cm": "380i", "that_mode_mostly_changes": ["O10–H29", "O13–H29"], "free_energy_at_25_C_kJ_per_mol": {"ωB97M-V": 53.6, "PBE0-D3(BJ)": 56.1, "r²SCAN-D4": 50.4, "LC-ωPBE-D3(BJ)": 54.4, "ωB97M-V in C-PCM": 61.9}, "energy_without_thermal_terms_by_ωB97M-V_kJ_per_mol": -15.0, "centre": "Si2", "centre's_charge": 1.92, "centre's_neighbours": [{"atoms": "Si2–O10", "group": "O(Si), which leaves", "length_ang": 1.881, "bond_order": 0.41, "charge": -0.93, "hydrogen_bonds_accepted": 1}, {"atoms": "Si2–O1", "group": "OH", "length_ang": 1.685, "bond_order": 0.65, "charge": -0.83, "hydrogen_bonds_accepted": 1, "angle_from_the_leaving_atom": 86}, {"atoms": "Si2–O3", "group": "OH", "length_ang": 1.658, "bond_order": 0.74, "charge": -0.91, "hydrogen_bonds_accepted": 0, "angle_from_the_leaving_atom": 89}, {"atoms": "Si2–O4", "group": "O(Si)", "length_ang": 1.657, "bond_order": 0.65, "charge": -1.02, "hydrogen_bonds_accepted": 0, "angle_from_the_leaving_atom": 88}, {"atoms": "Si2–F11", "group": "F", "length_ang": 1.687, "bond_order": 0.52, "charge": -0.64, "hydrogen_bonds_accepted": 0, "angle_from_the_leaving_atom": 177}], "other_changing_bonds": [{"atoms": "O1–H30", "length_ang": 1.374, "bond_order": 0.27}, {"atoms": "O10–H29", "length_ang": 1.261, "bond_order": 0.36}, {"atoms": "O12–H30", "length_ang": 1.086, "bond_order": 0.55}, {"atoms": "O13–H29", "length_ang": 1.16, "bond_order": 0.47}]}, {"point": "the products' complex", "molecules": "Si₄H₉O₆F + H₃O⁺ + 3 H₂O", "free_energy_at_25_C_kJ_per_mol": {"ωB97M-V": 16.8, "PBE0-D3(BJ)": 13.7, "r²SCAN-D4": 15.5, "LC-ωPBE-D3(BJ)": 21.8, "ωB97M-V in C-PCM": 21.7}, "energy_without_thermal_terms_by_ωB97M-V_kJ_per_mol": -61.0, "centre": "Si2", "centre's_charge": 2.01, "centre's_neighbours": [{"atoms": "Si2–O10", "group": "OH(Si), which leaves", "length_ang": 3.746, "bond_order": 0, "charge": -0.88, "hydrogen_bonds_accepted": 1}, {"atoms": "Si2–O1", "group": "OH", "length_ang": 1.625, "bond_order": 0.75, "charge": -0.9, "hydrogen_bonds_accepted": 1}, {"atoms": "Si2–O3", "group": "OH", "length_ang": 1.611, "bond_order": 0.8, "charge": -0.93, "hydrogen_bonds_accepted": 0}, {"atoms": "Si2–O4", "group": "O(Si)", "length_ang": 1.614, "bond_order": 0.73, "charge": -1.02, "hydrogen_bonds_accepted": 0}, {"atoms": "Si2–F11", "group": "F", "length_ang": 1.606, "bond_order": 0.63, "charge": -0.58, "hydrogen_bonds_accepted": 0}]}], "barrier": {"at_25_C_kJ_per_mol": {"ωB97M-V": 59.2, "PBE0-D3(BJ)": 66.9, "r²SCAN-D4": 56.7, "LC-ωPBE-D3(BJ)": 64.7, "ωB97M-V in C-PCM": 76.8}, "range_over_the_methods_kJ_per_mol": 20.1, "that_range_as_percent_of_ωB97M-V's_barrier": 34, "by_ωB97M-V_it_runs": "from the separate reactants to saddle 1", "its_parts_by_ωB97M-V_kJ_per_mol": {"energy_in_a_vacuum": -27.9, "the_continuum": 10.5, "zero_point_energy": 16.3, "thermal_enthalpy": -2.3, "minus_T_times_entropy": 62.6}, "the_same_rise_by_the_structures'_B3LYP-D4_kJ_per_mol": 73.0}, "rates": [{"celsius": 25, "barrier_by_ωB97M-V_kJ_per_mol": 59.2, "log10_of_the_rate_per_second_with_1_mol_per_L_of_etchant_with_its_parts_together": {"ωB97M-V": 2.4, "PBE0-D3(BJ)": 1.1, "r²SCAN-D4": 2.9, "LC-ωPBE-D3(BJ)": 1.5, "ωB97M-V in C-PCM": -0.7}}, {"celsius": 80, "barrier_by_ωB97M-V_kJ_per_mol": 70.8, "log10_of_the_rate_per_second_with_1_mol_per_L_of_etchant_with_its_parts_together": {"ωB97M-V": 2.4, "PBE0-D3(BJ)": 1.3, "r²SCAN-D4": 2.8, "LC-ωPBE-D3(BJ)": 1.6, "ωB97M-V in C-PCM": -0.2}}], "net_reaction": {"about": "That bond's reaction with the neutral reagent, between separate molecules in the continuum with no explicit water, each at 1 mol/L but for water, which is pure. Against eight measured equilibria, ωB97M-V's net reactions are 28 kJ/mol (109%) too favourable for the four in which HF replaces a borate's OH, and 6 (47%) off on average for the rest. Against the NBS tables (Wagman et al., J. Phys. Chem. Ref. Data 11, Suppl. 2, 1982), ωB97M-V in SMD hydrates a lone HF 14 kJ/mol (43%) too weakly, and a water 4 kJ/mol (16%) too strongly, which by itself makes the side with HF too high.", "smiles": "F + O[Si]1(O)O[SiH2]O[SiH2]O[SiH2]O1 >> O[SiH2]O[SiH2]O[SiH2]O[Si](O)(O)F", "free_energy_at_25_C_kJ_per_mol": {"ωB97M-V": -5.7, "PBE0-D3(BJ)": -5.5, "r²SCAN-D4": -10.5, "LC-ωPBE-D3(BJ)": -3.1, "CCSD(T)": -1.9, "ωB97M-V in C-PCM": -3.5}, "energy_without_thermal_terms_by_ωB97M-V_kJ_per_mol": -48.8}, "other_saddles_or_held_points": {"about": "These are the structures' own B3LYP-D4 energies, with no thermal terms, above the reactants' complex. None is on the paths above.", "list": [{"between": ["intermediate 1", "an adduct"], "is_a_saddle": true, "energy_kJ_per_mol": 21.9, "changing_bonds_ang": ["O–H 1.22", "O–H 1.20"]}, {"between": ["an adduct", "an adduct"], "is_a_saddle": true, "energy_kJ_per_mol": 28.6, "changing_bonds_ang": ["O–H 1.22", "O–H 1.19"]}, {"between": ["the products' complex", "an adduct"], "is_a_saddle": true, "energy_kJ_per_mol": 28.7, "changing_bonds_ang": ["Si–O 2.27"]}, {"between": ["the products' complex", "an adduct"], "is_a_saddle": true, "energy_kJ_per_mol": 41.3, "changing_bonds_ang": ["O–H 1.16", "Si–O 1.95", "O–H 1.25"]}, {"between": ["intermediate 1", "an adduct"], "is_a_saddle": true, "energy_kJ_per_mol": 48.0, "changing_bonds_ang": ["O–H 1.17", "O–H 1.25"]}, {"between": ["the reactants' complex", "an adduct"], "is_a_saddle": true, "energy_kJ_per_mol": 59.2, "changing_bonds_ang": ["O–H 1.04", "Si–F 2.17", "F–H 1.25", "O–H 1.12", "O–H 1.49"]}, {"between": ["the reactants' complex", "an adduct"], "is_a_saddle": true, "energy_kJ_per_mol": 62.1, "changing_bonds_ang": ["Si–F 2.24", "F–H 1.18", "O–H 1.17"]}, {"between": ["an adduct", "an adduct"], "is_a_saddle": true, "energy_kJ_per_mol": 89.6, "changing_bonds_ang": ["O–H 2.00"]}]}, "starts_in_the_search": 9219, "series": ["Si(OH)₂ in a ring of O and SiH₂, in which what changes is the ring's size", "Si(OH)₂–O in the ring Si(OH)₂O(SiH₂O)₃ with each etchant"], "structures_ang": {"the separate cluster": ["O -2.211 0.746 1.467", "Si -0.635 1.121 1.252", "O -0.137 2.342 2.213", "O -0.339 1.629 -0.256", "Si 0.154 1.433 -1.803", "O 0.907 -0.010 -1.973", "Si 0.904 -1.643 -1.851", "O 0.409 -2.089 -0.355", "Si 0.445 -1.830 1.262", "O 0.181 -0.243 1.573", "H -2.886 1.430 1.338", "H -0.275 2.275 3.170", "H -1.032 1.480 -2.681", "H 1.126 2.494 -2.123", "H -0.047 -2.215 -2.824", "H 2.286 -2.110 -2.078", "H 1.777 -2.171 1.799", "H -0.627 -2.641 1.869"], "the reactants' complex": ["O -0.109 -2.130 0.602", "Si 0.252 -1.202 -0.671", "O -1.121 -1.047 -1.580", "O 0.735 0.280 -0.227", "Si 1.827 1.317 0.420", "O 3.158 1.360 -0.533", "Si 4.247 0.629 -1.510", "O 3.516 -0.548 -2.383", "Si 2.732 -1.979 -2.484", "O 1.389 -1.944 -1.546", "F -1.276 -0.968 2.680", "O -2.161 2.321 0.454", "O -3.215 0.106 -0.481", "O -0.794 1.326 2.531", "O -3.728 -1.212 1.603", "H -0.533 -1.726 1.397", "H -1.043 -0.746 -2.500", "H 1.231 2.663 0.433", "H 2.220 0.852 1.764", "H 4.772 1.635 -2.451", "H 5.314 0.030 -0.681", "H 3.602 -3.064 -1.990", "H 2.328 -2.179 -3.888", "H -2.850 0.988 -0.151", "H -1.039 1.792 3.347", "H -2.813 3.005 0.686", "H -1.555 2.744 -0.179", "H -3.456 -0.465 0.365", "H -2.450 -0.359 -0.945", "H -1.054 0.142 2.625", "H -1.323 1.738 1.790", "H -3.934 -2.142 1.418", "H -2.867 -1.217 2.083"], "saddle 1": ["O 1.284 -0.562 -0.713", "Si 0.439 0.806 -0.306", "O 1.852 1.700 0.041", "O -0.278 0.908 1.162", "Si -1.709 0.617 1.905", "O -2.969 1.214 1.043", "Si -3.768 1.177 -0.388", "O -2.891 1.902 -1.566", "Si -1.505 1.850 -2.441", "O -0.181 1.768 -1.474", "F -1.216 -0.405 -0.783", "O 0.805 -2.774 1.299", "O 4.064 0.868 0.870", "O -1.328 -2.720 -0.071", "O 3.884 -1.320 -0.323", "H 0.771 -1.238 -1.179", "H 1.708 2.622 0.300", "H -1.678 1.342 3.190", "H -1.892 -0.833 2.116", "H -4.089 -0.216 -0.761", "H -4.994 1.979 -0.214", "H -1.538 0.715 -3.384", "H -1.410 3.133 -3.164", "H -1.344 -1.716 -0.394", "H 0.666 -2.533 2.229", "H 1.284 -2.020 0.908", "H 4.054 0.739 1.835", "H 4.109 -0.079 0.409", "H 3.129 1.249 0.577", "H -0.491 -2.801 0.543", "H -2.119 -2.877 0.475", "H 4.401 -1.355 -1.144", "H 2.951 -1.140 -0.595"], "intermediate 1": ["O 0.540 -3.553 -0.158", "Si 0.097 -1.971 -0.009", "O 1.955 -1.594 -0.063", "O 0.110 -1.150 1.423", "Si -1.028 -0.357 2.294", "O -1.946 0.575 1.277", "Si -3.178 0.408 0.184", "O -2.553 0.140 -1.302", "Si -1.517 -0.730 -2.227", "O -0.126 -1.063 -1.391", "F -1.572 -2.331 0.110", "O 2.881 0.382 1.446", "O -0.453 2.957 0.720", "O 1.861 2.244 -0.103", "O 1.806 0.797 -2.186", "H -0.205 -4.171 -0.201", "H 2.316 -0.829 0.474", "H -0.331 0.561 3.210", "H -1.908 -1.305 3.004", "H -4.051 -0.706 0.598", "H -3.891 1.697 0.139", "H -2.167 -1.975 -2.676", "H -1.113 0.117 -3.364", "H 0.915 2.510 0.205", "H 3.848 0.423 1.535", "H 1.464 1.224 -2.988", "H 2.456 -1.673 -0.891", "H -0.934 3.483 0.062", "H -1.027 2.186 0.909", "H 2.535 0.310 2.352", "H 2.247 1.606 0.573", "H 1.800 1.707 -0.986", "H 1.167 0.082 -1.969"], "saddle 2": ["O -0.189 1.324 0.750", "Si -1.052 0.077 1.484", "O -0.778 -0.393 3.050", "O -2.075 -0.803 0.521", "Si -3.271 -0.691 -0.581", "O -2.642 -1.081 -2.052", "Si -1.247 -1.475 -2.810", "O -0.008 -1.463 -1.706", "Si 0.319 -2.202 -0.252", "O 0.350 -1.047 0.927", "F -2.255 1.143 1.996", "O 1.168 1.053 -1.283", "O 2.506 -0.320 1.752", "O 3.626 0.684 -0.437", "O -1.015 3.862 0.762", "H -0.561 2.248 0.810", "H 3.013 -1.065 2.118", "H -4.322 -1.674 -0.255", "H -3.806 0.684 -0.656", "H -0.920 -0.455 -3.822", "H -1.380 -2.826 -3.386", "H -0.690 -3.244 0.001", "H 1.686 -2.750 -0.325", "H 3.026 0.044 0.975", "H 2.137 0.938 -1.024", "H 0.865 0.196 -1.666", "H 4.155 0.060 -0.962", "H -0.116 -1.089 3.160", "H 1.481 -0.695 1.359", "H 0.589 1.192 -0.375", "H 4.173 1.483 -0.344", "H -1.977 3.962 0.681", "H -0.791 4.323 1.587"], "the products' complex": ["O -1.014 1.918 -0.093", "Si -2.387 1.082 0.146", "O -2.322 0.172 1.474", "O -2.804 0.287 -1.195", "Si -2.572 -0.896 -2.304", "O -1.227 -1.742 -1.926", "Si 0.373 -2.055 -1.902", "O 0.977 -1.682 -0.406", "Si 0.799 -2.244 1.145", "O -0.085 -1.186 2.041", "F -3.576 2.125 0.426", "O 0.433 1.917 -2.236", "O 1.130 0.759 3.462", "O 2.395 0.747 -0.585", "O 1.202 2.105 1.230", "H 0.266 2.068 0.839", "H 1.993 0.562 3.864", "H -3.725 -1.813 -2.259", "H -2.406 -0.260 -3.626", "H 1.085 -1.206 -2.873", "H 0.564 -3.497 -2.148", "H 0.051 -3.514 1.081", "H 2.148 -2.374 1.727", "H 0.589 1.146 4.170", "H 1.229 1.487 -1.855", "H 0.169 1.360 -2.985", "H 3.362 0.700 -0.654", "H -1.516 -0.377 1.664", "H 0.384 -0.516 2.603", "H -0.553 1.915 -0.997", "H 2.071 -0.177 -0.516", "H 1.195 1.620 2.119", "H 1.775 1.568 0.570"]}, "run_times": ["search by a learned potential (OrbMol-v2) plus a model of solvation (33 atoms): 816 s on 32 vCPUs (AMD EPYC).", "convergence of saddles, with the descents to their ends, by B3LYP-D4 in C-PCM water, in PySCF, 14 runs (33 atoms): 104 to 3,379 s each on 16 vCPUs (AMD EPYC, Intel Xeon).", "relaxation of the lowest candidates by B3LYP-D4 in C-PCM water, in PySCF, 4 runs (33 atoms): 737 to 862 s each on 16 vCPUs (AMD EPYC, Intel Xeon).", "vibrations by B3LYP-D4 in C-PCM water, in PySCF, 5 runs (33 atoms): 1,276 to 1,647 s each on 32 vCPUs (AMD EPYC, Intel Xeon).", "def2-TZVPD single points in PySCF, in four functionals in SMD water, and in ωB97M-V also in C-PCM and a vacuum, 14 runs (33 atoms): 824 to 1,290 s each on 8 vCPUs (AMD EPYC).", "search by a learned potential (OrbMol-v2) plus a model of solvation, 4 runs (15 to 20 atoms): 225 to 392 s each on 16 vCPUs (AMD EPYC, Intel Xeon).", "relaxation of the lowest candidates by B3LYP-D4 in C-PCM water, in PySCF, 2 runs (18 to 20 atoms): 297 to 342 s each on 8 vCPUs (AMD EPYC).", "vibrations by B3LYP-D4 in C-PCM water, in PySCF, 2 runs (18 to 20 atoms): 242 to 442 s each on 16 vCPUs (AMD EPYC).", "relaxation of the lowest candidates by B3LYP-D4 in C-PCM water, in PySCF, 6 runs (2 to 15 atoms): 12 to 165 s each on 4 vCPUs (AMD EPYC, Intel Xeon).", "vibrations by B3LYP-D4 in C-PCM water, in PySCF, 2 runs (2 to 15 atoms): 7 to 311 s each on 4 vCPUs (AMD EPYC).", "search by a learned potential (OrbMol-v2) plus a model of solvation (2 atoms): 11 s on 4 vCPUs (AMD EPYC).", "def2-TZVPD single points in PySCF, in four functionals in SMD water, and in ωB97M-V also in C-PCM and a vacuum, 4 runs (2 to 20 atoms): 11 to 614 s each on 4 vCPUs (AMD EPYC, Intel Xeon)."]}